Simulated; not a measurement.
{"material": "amorphous Ta₆₁Nb₁₇Bi₁₁Ge₁₁ oxide", "nominal_atomic_percent": {"Bi": 3.3, "Ge": 3.3, "Nb": 5.1, "O": 70.01, "Ta": 18.29}, "how_its_cells_were_made": "The learned potential PET-MAD-S 1.6 cooled 6 melts of about 100 atoms (starting temperature 3900 to 4500 K) at 86 to 99 K/ps, with its pressure corrected to DFT's, to 45% of their starting temperature, and then to 300 K in a few ps. VASP, in r²SCAN+rVV10 without spin, then relaxed each glass's atoms and volume at 0 K. Springs kept the hot anions from pairing. So fast a quench leaves more disorder than a real glass has, and the composition may really crystallise or unmix.", "cell": "Number 5 of 6. One cell's values scatter about the glass's.", "atoms_in_the_cell": {"Bi": 3, "Ge": 4, "Nb": 5, "O": 70, "Ta": 18}, "structure": {"method": "A learned potential's quench, last relaxed in r²SCAN+rVV10 by our DFT code.", "cubic_cell_side_angstrom": 11.223, "positions_angstrom": {"Bi": [[8.27, 7.38, 3.26], [3.75, 4.75, 7.14], [6.08, 7.14, 6.08]], "Ge": [[2.18, 0.67, 2.39], [7.32, 3.68, 5.88], [9.02, 0.1, 6.77], [9.38, 0.34, 3.78]], "Nb": [[0.54, 4.94, 6.47], [3.16, 8.56, 1.73], [6.54, 11.17, 9.22], [8.24, 7.7, 9.96], [0.62, 9.18, 4.03]], "O": [[0.92, 10.16, 9.32], [8.7, 8.42, 0.67], [4.56, 8.96, 6.15], [8.32, 3.94, 4.47], [8.51, 10.71, 2.53], [1.63, 7.67, 2.94], [10.86, 8.0, 5.02], [6.53, 9.96, 1.22], [5.56, 3.86, 2.86], [10.19, 5.7, 3.42], [1.32, 8.66, 0.31], [3.9, 8.74, 0.08], [9.37, 3.96, 1.55], [1.86, 5.95, 7.19], [7.59, 0.69, 10.84], [4.38, 2.49, 7.68], [8.39, 7.49, 8.11], [2.06, 5.61, 1.27], [8.37, 3.11, 7.15], [3.14, 4.37, 3.38], [6.14, 2.48, 5.34], [4.97, 6.9, 8.01], [6.48, 6.28, 3.53], [1.97, 10.15, 2.62], [6.97, 9.04, 3.99], [6.43, 7.39, 10.33], [8.24, 0.61, 8.28], [1.37, 6.44, 9.8], [6.42, 5.01, 6.48], [11.14, 3.67, 7.87], [10.53, 8.85, 2.56], [10.84, 10.75, 4.33], [8.86, 6.02, 10.58], [1.26, 5.51, 4.63], [9.14, 3.44, 9.89], [10.19, 5.88, 6.75], [4.33, 6.16, 5.05], [4.1, 6.94, 2.16], [5.21, 1.19, 9.83], [0.65, 3.88, 2.7], [10.38, 8.15, 10.03], [10.66, 1.45, 9.72], [3.81, 1.31, 2.24], [10.85, 6.44, 1.12], [9.81, 1.85, 3.1], [5.16, 0.2, 4.58], [3.84, 6.24, 10.38], [6.51, 1.1, 2.72], [10.3, 10.49, 0.26], [9.27, 9.62, 6.73], [2.1, 3.55, 6.2], [3.7, 2.28, 4.81], [8.4, 7.23, 5.35], [2.79, 4.02, 8.95], [1.27, 0.95, 0.95], [2.24, 1.17, 9.72], [5.99, 0.28, 7.34], [1.9, 9.31, 5.45], [11.1, 3.47, 5.02], [3.26, 0.13, 6.91], [8.34, 0.49, 5.18], [1.47, 1.51, 3.73], [3.48, 3.37, 11.18], [0.53, 4.2, 10.81], [5.42, 9.64, 9.17], [10.41, 1.13, 7.02], [2.9, 8.53, 8.6], [0.21, 8.1, 7.6], [4.43, 9.55, 2.71], [7.89, 9.68, 9.91]], "Ta": [[9.94, 4.56, 11.13], [0.98, 8.18, 9.26], [2.37, 5.0, 10.75], [1.89, 3.28, 4.32], [0.82, 5.83, 2.78], [3.64, 2.31, 9.61], [0.55, 0.29, 10.52], [5.13, 2.13, 3.4], [4.69, 7.78, 9.64], [6.13, 10.38, 3.05], [4.77, 1.17, 6.27], [9.79, 2.51, 8.26], [3.06, 9.5, 6.89], [8.27, 10.47, 0.53], [9.71, 7.76, 6.63], [4.73, 5.6, 3.32], [9.9, 3.71, 3.47], [10.74, 8.31, 0.79]]}}, "density": {"method": "The volume that VASP's r²SCAN+rVV10 gave after the learned potential's quench.", "known_error": "It was 4% from the measured density (root mean square) in 45 oxide glasses and dense films.", "g_per_cm3": 6.76}, "thermal_conductivity": {"method": "Calculated by the harmonic theory of Allen and Feldman, in r²SCAN+rVV10 without spin, by our plane-wave PAW DFT code. That relaxed the cell's atoms again at its volume, to 0.003 eV/Å, and found its force constants by perturbation theory, at 500 eV and Γ. They were interpolated to 4×4×4 wavevectors, with the long-ranged forces of the Born charges. A mode's diffusivity sums its couplings to the others by the heat flux, and we gave that sum's delta function a Gaussian's standard deviation of 1.1 meV, which is four spacings of the lower half of the modes. The modes have Bose–Einstein statistics, and the structure is frozen at every temperature. Anharmonicity, the long free paths of sound waves, any electrons' heat and a film's interfaces are left out.", "known_error": "It usually reads low, and it failed its check on films. For about 55 bulk oxide glasses at room temperature, it gave a median 0.8 of the measured value, and 0.65 to 1.1 for eight in ten. About a quarter of those were measured as diffusivities, which we multiplied by our own heat capacities. For 19 oxide and nitride films the median was 0.8 too, but that range was 0.5 to 1.6, and it predicted the changes between one laboratory's films no better than assuming none. In–Zn and In–Ga–Zn oxides read 0.45 to 0.75, and no oxide of Hf or Zr could be checked. Other temperatures are nearly unchecked, and the cold values can be much lower still, as Si₃N₄'s was at 100 K.", "at_300_k_w_per_m_k": 0.693, "along_x_y_and_z_at_300_k_w_per_m_k": [0.7, 0.69, 0.689], "by_temperature_w_per_m_k": {"100 K": 0.359, "150 K": 0.487, "200 K": 0.577, "250 K": 0.644, "300 K": 0.693, "400 K": 0.758, "500 K": 0.796, "600 K": 0.82}}, "dielectric_response": {"method": "Perturbation theory in r²SCAN+rVV10 by our DFT code, on a shifted 2×2×2 mesh, with the ions' part from the harmonic modes at Γ. One soft mode can dominate that part in a cell.", "known_error": "These weren't themselves checked against measurements. In 356 oxide cells both constants were a median 2% above those of a method in VASP, whose static constant erred by about 25% against measured oxides. That one was 1.6 to 1.8 times too high for five of nine films with much La or Zr, and only 0.4 to 0.6 of the four highest measured constants, those of Nb₂O₅, SrTa₂O₆, LaLuO₃ and a bismuth borate.", "electronic_dielectric_constant": 4.35, "static_dielectric_constant": 23.7, "mean_born_charges_e": {"Bi": 4.59, "Ge": 4.07, "Nb": 6.51, "O": -2.51, "Ta": 6.29}}, "run_times": ["r²SCAN+rVV10 relaxation, perturbation theory with a field and Allen–Feldman sums in our DFT code (100 atoms): 634 s on 16 vCPUs (AMD EPYC)."]}